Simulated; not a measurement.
{"formula": "GdNbO4", "space_group": "P2/c", "property": "phonon spectrum", "method": {"name": "harmonic phonons by finite displacements in r²SCAN", "program": "The DFT code for the forces and phonopy 4.13 for the interpolation, with our own scripts for the force constants and sums", "known_error": "In our tests of r²SCAN on magnetic insulators, mostly with a U, the highest optical frequency at Γ, without any longitudinal shift, was typically 1% from the measured one and at worst 35% (17 crystals), and the entropy, which lacks the spins' part, up to 22% too low (4)."}, "notes": ["The force constants are from frozen waves at 8 distinct wavevectors, on a superlattice that is at least 10 Å across.", "The LO–TO splitting is from Born charges and ε∞ found by perturbation theory with PBEsol, on the crystal as relaxed in PBEsol, so the longitudinal modes and the highest frequency are less sure than the rest.", "The optical frequencies at Γ are without the shift of the longitudinal modes.", "The sums over the modes are given whether or not the crystal survives to each temperature, and leave out anharmonicity, thermal expansion and the spins' part.", "An instability between the calculated wavevectors could be missed, as could a weak one to a uniform strain.", "The Debye temperature is that of a Debye spectrum with the same mean frequency, and can lie far from the usual one, which rests on the sound waves.", "The dispersion's lines are in the reciprocal axes of the conventional cell, and run from Γ up to the wave that doubles the primitive cell. A point with * is interpolated, which is least sure for the lowest branches, and can make a real mode imaginary. At ζ = 0 the longitudinal modes have their shift for that direction.", "Wavevectors q are in the reciprocal axes of the conventional cell.", "The remaining notes are on the crystal's structure and ground state.", "In a wide-gap oxide of Ti, V, Nb, Ta, Mo or W, the gap in r²SCAN is typically 0 to 15% below the measured edge of absorption, by our tests.", "r²SCAN can choose the wrong magnetic order, or give one to a crystal that really has none."], "values": {"has_imaginary_modes": false, "highest_frequency_cm-1": 840, "optical_frequencies_at_gamma_cm-1": [115, 122, 129, 158, 162, 163, 176, 181, 195, 203, 236, 244, 266, 283, 294, 311, 315, 350, 382, 393, 401, 403, 479, 479, 527, 535, 589, 631, 646, 650, 673, 774, 799], "highest_longitudinal_frequency_at_gamma_cm-1": 819, "frequencies_at_zone_boundary_cm-1": {"q = (1/2, 0, 0)": [66, 76, 115, 120, 126, 155, 158, 164, 170, 186, 200, 203, 224, 242, 253, 253, 281, 291, 319, 328, 350, 387, 393, 418, 460, 460, 471, 502, 588, 594, 603, 620, 646, 785, 794, 840], "q = (0, 1/2, 0)": [73, 80, 93, 103, 128, 138, 141, 160, 176, 178, 187, 205, 256, 259, 271, 278, 281, 302, 309, 323, 325, 352, 423, 425, 426, 473, 478, 504, 529, 626, 649, 671, 672, 684, 805, 818], "q = (0, 0, 1/2)": [80, 80, 98, 98, 134, 134, 163, 163, 188, 188, 197, 197, 254, 254, 267, 267, 288, 288, 323, 323, 351, 351, 372, 372, 460, 460, 498, 498, 597, 597, 640, 640, 721, 721, 785, 785], "q = (1/2, 1/2, 0)": [93, 99, 110, 114, 132, 144, 148, 161, 163, 197, 206, 210, 248, 261, 262, 279, 289, 316, 317, 319, 363, 382, 394, 411, 445, 448, 480, 493, 591, 601, 619, 621, 666, 769, 770, 810], "q = (1/2, 1/2, 1/2)": [94, 94, 98, 98, 115, 115, 159, 159, 210, 210, 221, 221, 244, 244, 272, 272, 309, 309, 335, 335, 366, 366, 419, 419, 435, 435, 481, 481, 583, 583, 635, 635, 696, 696, 790, 790], "q = (1/2, 0, 1/2)": [96, 96, 116, 116, 130, 130, 144, 144, 197, 197, 216, 216, 249, 249, 276, 276, 302, 302, 332, 332, 348, 348, 377, 377, 457, 457, 496, 496, 580, 580, 616, 616, 726, 726, 793, 793], "q = (0, 1/2, 1/2)": [101, 101, 118, 118, 141, 141, 173, 173, 176, 176, 203, 203, 230, 230, 293, 293, 315, 315, 322, 322, 355, 355, 411, 411, 429, 429, 480, 480, 556, 556, 632, 632, 714, 714, 808, 808]}, "dispersion_cm-1": {"(ζ, 0, 0)": {"ζ = 0": [0, 0, 0, 115, 122, 129, 158, 162, 163, 176, 193, 203, 236, 238, 244, 273, 294, 311, 315, 331, 350, 382, 393, 401, 403, 479, 479, 527, 555, 589, 631, 646, 673, 774, 799, 817], "ζ = 1/4*": [44, 44, 106, 119, 125, 138, 144, 156, 168, 177, 201, 205, 231, 243, 249, 266, 287, 301, 311, 329, 353, 388, 389, 411, 422, 475, 478, 516, 569, 594, 612, 636, 659, 786, 790, 831], "ζ = 1/2": [66, 76, 115, 120, 126, 155, 158, 164, 170, 186, 200, 203, 224, 242, 253, 253, 281, 291, 319, 328, 350, 387, 393, 418, 460, 460, 471, 502, 588, 594, 603, 620, 646, 785, 794, 840]}, "(0, ζ, 0)": {"ζ = 0": [0, 0, 0, 115, 122, 129, 162, 163, 167, 176, 181, 195, 203, 244, 260, 266, 283, 294, 311, 316, 350, 393, 401, 403, 452, 479, 479, 534, 535, 631, 646, 650, 673, 695, 799, 815], "ζ = 1/4*": [44, 48, 79, 109, 121, 126, 160, 164, 172, 177, 186, 188, 240, 255, 262, 277, 281, 285, 312, 315, 347, 372, 398, 420, 445, 476, 489, 512, 532, 628, 649, 658, 673, 690, 802, 816], "ζ = 1/2": [73, 80, 93, 103, 128, 138, 141, 160, 176, 178, 187, 205, 256, 259, 271, 278, 281, 302, 309, 323, 325, 352, 423, 425, 426, 473, 478, 504, 529, 626, 649, 671, 672, 684, 805, 818]}, "(0, 0, ζ)": {"ζ = 0": [0, 0, 0, 115, 122, 129, 158, 162, 173, 176, 186, 196, 203, 236, 244, 267, 294, 309, 311, 315, 350, 382, 393, 403, 458, 479, 479, 527, 589, 608, 631, 646, 673, 735, 774, 799], "ζ = 1/4*": [47, 49, 96, 115, 115, 131, 151, 163, 179, 180, 188, 202, 223, 248, 258, 272, 292, 302, 305, 320, 357, 364, 381, 392, 454, 478, 489, 508, 592, 603, 634, 644, 692, 735, 778, 794], "ζ = 1/2": [80, 80, 98, 98, 134, 134, 163, 163, 188, 188, 197, 197, 254, 254, 267, 267, 288, 288, 323, 323, 351, 351, 372, 372, 460, 460, 498, 498, 597, 597, 640, 640, 721, 721, 785, 785]}}, "density_of_states": {"bin_width_cm-1": 50, "percent_of_modes": [0, 5, 12, 11, 8, 11, 9, 7, 6, 7, 1, 4, 7, 3, 2, 4, 2]}, "mean_frequency_cm-1": 357, "mean_frequency_by_element_cm-1": {"Gd": 137, "Nb": 263, "O": 436}, "debye_temperature_of_the_mean_frequency_K": 685, "widest_gap_cm-1": 0, "zero_point_energy_meV_per_atom": 66.4, "vibrational_free_energy_meV_per_atom": {"50 K": 66, "100 K": 65, "200 K": 56, "298 K": 39, "600 K": -48, "1000 K": -218}, "vibrational_entropy_J_per_K_mol_atoms": {"50 K": 1.2, "100 K": 4.7, "200 K": 12.8, "298 K": 19.7, "600 K": 34.6, "1000 K": 46.7}, "isochoric_heat_capacity_J_per_K_mol_atoms": {"50 K": 2.8, "100 K": 8.0, "200 K": 15.3, "298 K": 19.1, "600 K": 23.1, "1000 K": 24.2}, "isochoric_specific_heat_at_298_K_J_per_g_K": 0.365, "mean_on_site_force_constant_N_per_m": {"Gd": 211, "Nb": 551, "O": 213}, "rms_displacement_along_one_axis_at_298_K_Å": {"Gd": 0.064, "Nb": 0.059, "O": 0.079}, "rms_displacement_along_one_axis_at_0_K_Å": {"Gd": 0.03, "Nb": 0.032, "O": 0.055}, "rms_displacement_by_axis_at_298_K_Å": {"Gd": {"a": 0.063, "b": 0.064, "c": 0.063}, "Nb": {"a": 0.059, "b": 0.063, "c": 0.056}, "O": {"a": 0.078, "b": 0.079, "c": 0.081}}}, "structure": {"cell": {"a": 5.154, "b": 5.495, "c": 5.363, "beta": 95.86}, "sites": [["Gd", "2e", 0, 0.2404, 0.25], ["Nb", "2f", 0.5, 0.6999, 0.25], ["O", "4g", 0.2555, 0.0836, 0.5995], ["O", "4g", 0.2668, 0.4397, 0.9811]], "relaxed_in": "r²SCAN", "starting_structure": "a calculated one from the Alexandria database"}, "ground_state": {"method": "r²SCAN", "program": "dft", "energy_above_hull_meV_per_atom": 0, "magnetic_order": "antiferromagnetic"}, "notes_on_the_results": {"notes": ["The zone's boundary is listed only where a wave doubles the cell. The softest mode there has 66% of its kinetic energy on Gd and 24% on O, and moves the atoms mostly along c.", "The spectrum has no gap wider than 6 cm⁻¹.", "The forces are those of its calculated antiferromagnetic order at 0 K."]}, "run_times": {"this_property": ["r²SCAN single point (12 atoms, 96 k-points, spin-polarised): 68 s on 4 vCPUs (AMD EPYC).", "r²SCAN single point, 84 runs (spin-polarised): from 12 s (12 atoms, 96 k-points) to 50 s (24 atoms, 48 k-points) on 16 vCPUs (AMD EPYC), summing to 38 min.", "PBEsol single point, 2 runs (12 atoms, spin-polarised): 27 s (72 k-points) and 53 s (280 k-points) on 4 vCPUs (AMD EPYC).", "PBEsol relaxation (12 atoms, 72 k-points, spin-polarised, 7 steps): 14 s on 16 vCPUs (AMD EPYC).", "PBEsol single point with band energies, 3 runs (12 atoms, 280 k-points, spin-polarised): from 18 s (bands at 29 k-points) to 29 s (bands at 148 k-points) on 16 vCPUs (AMD EPYC), summing to 65 s.", "PBEsol DFPT permittivity and Born charges with their ground state (12 atoms, 72 k-points, 288-point k-mesh for the field's response in a reduced basis, 8×8×8 k-mesh for the sum of the electric susceptibility, spin-polarised): 1.8 min on 16 vCPUs (AMD EPYC).", "phonopy, phonon spectrum and thermal properties from given force constants (12 atoms): 3 s on 4 vCPUs (AMD EPYC).", "phonopy, phonon density of states from given force constants (12 atoms): 2 s on 4 vCPUs (AMD EPYC).", "phonopy, phonon dispersion from given force constants (12 atoms): 1 s on 4 vCPUs (AMD EPYC).", "Together these used 11 vCPU-hours."]}}